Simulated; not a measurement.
{"formula": "MnSn2", "space_group": "I4/mcm", "property": "relaxed structure and ground state", "method": {"name": "vdW-DF-cx", "program": "VASP 6.6.1", "in_general": "The crystal is relaxed with density functional theory in VASP, a plane-wave PAW code, using vdW-DF-cx, a nonlocal van der Waals functional, with spin. DFT starts from a learned potential's guess (PET-MAD or PET-OMat) where that lies near the starting structure, and from the starting structure too where the guess goes far. A few collinear magnetic orders are tried wherever a moment survives, and the relaxation keeps the starting symmetry unless such an order lowers it. All this is at 0 K, for perfectly ordered crystals, without zero-point energy, spin–orbit coupling or a Hubbard U. VASP gives the energies, forces and stresses, and our own optimiser moves the atoms and the cell, with the stress corrected for the finite cutoff.", "caveats": ["This functional's exchange is a GGA's, which makes a magnetic insulator's gap far too narrow, or closes it. In our test rev-vdW-DF2 gave NiCl₂ 1.0 eV, where HSE06 gave 4.2."]}, "notes": ["This functional's exchange is a GGA's, which makes a magnetic insulator's gap far too narrow, or closes it. In our test rev-vdW-DF2 gave NiCl₂ 1.0 eV, where HSE06 gave 4.2."], "caution": "Some of these results are doubtful; see the notes after them.", "structure": {"cell": {"a": 6.529, "c": 5.336}, "sites": [["Mn", "4a", 0, 0, 0.25], ["Sn", "8h", 0.1642, 0.6642, 0]], "relaxed_in": "vdW-DF-cx", "starting_structure": "a measured one from the Crystallography Open Database", "before_relaxation": {"space_group": "I4/mcm", "cell": {"a": 6.644, "c": 5.421}, "sites": [["Mn", "4a", 0, 0, 0.25], ["Sn", "8h", 0.1614, 0.6614, 0]]}}, "values": {"volume_Å3_per_atom": 18.96, "density_g_per_cm3": 8.54, "formation_energy_eV_per_atom": -0.023, "band_gap_eV": 0.0, "magnetic_order": "ferromagnetic", "net_spin_moment_μB_per_formula_unit": 2.11, "largest_atomic_spin_moment_μB": 2.3}, "measured": ["Measured at 157 K: a = 6.644 Å and c = 5.421 Å (Dong and DiSalvo, Acta Crystallographica E, 2005; COD 2207460). The relaxed volume is 5.0% smaller. In the measured cell, the relaxed fractional coordinates put every atom within 0.03 Å of its measured place."], "notes_on_the_results": {"notes": ["Relaxed MnSn₂: space group I4/mcm, 6 atoms in the primitive cell, 18.96 Å³ per atom, 8.54 g/cm³", "Neighbours: Mn has 2 Mn at 2.67 Å and 8 Sn at 2.78 Å. Sn has 4 Mn at 2.78 Å and 11 Sn at 3.03 to 3.45 Å.", "Formation energy: −0.023 eV per atom, from antiferromagnetic fcc Mn (space group Fm-3m, not its usual form) and white Sn (space group I4_1/amd; vdW-DF-cx puts this form 56 meV per atom lower than grey Sn).", "Magnetism: undecided, since the lowest states are too close to rank with confidence. One has opposed spins and no net moment, and the results here are for another, which is ferromagnetic, with a net moment of 2.11 μB per formula unit (μ₀M = 0.432 T). The moments within atomic spheres, whose radii are about 0.4 of each atom's shortest bond and so grow with it, are Mn 2.30, Sn −0.07 μB.", "This is the lowest state found from 16 collinear starts. On the structure relaxed from parallel spins, rougher runs with fewer k-points give the states these energies in meV per Mn, by the share of Mn–Mn pairs that are opposed: parallel, 0; none at 2.67 Å and 1/4 at 4.62 Å, +0.7; none at 2.67 Å and half at 4.62 Å, +9.3; half at 2.67 Å and all at 4.62 Å, +27; all at 2.67 Å and all at 4.62 Å, +139. With each relaxed and with the full k-points, the best other state lies 0.1 meV per Mn higher. The list leaves out further states, from +70 up.", "Band gap (vdW-DF-cx): none, so it is a metal. The density of states at the Fermi level, averaged over about 0.1 eV, is 0.56 per eV per atom. Its spin polarisation is 32%, in favour of the minority spin."]}, "run_times": {"this_calculation": ["VASP, vdW-DF-cx single point, 20 runs: from 27 s (6 atoms, 192 k-points, light settings) to 11 min (12 atoms, 256 k-points, spin-polarised) on 16 vCPUs, summing to 52 min.", "VASP, vdW-DF-cx single point, 4 runs (24 atoms, spin-polarised): from 7.0 min (48 k-points, light settings) to 19 min (128 k-points) on 32 vCPUs, summing to 43 min.", "The learned potential PET-OMat, finite-difference Hessian to precondition DFT's relaxation, 6 runs: from 8 s to 12 s (both of those: 6 atoms) on 4 vCPUs (AMD EPYC), summing to 57 s.", "VASP, vdW-DF-cx relaxation, 5 runs (spin-polarised): from 4.3 min (6 atoms, 192 k-points, 5 steps) to 26 min (12 atoms, 256 k-points, 3 steps) on 16 vCPUs, summing to 62 min.", "VASP, vdW-DF-cx relaxation (24 atoms, 48 k-points, spin-polarised, 3 steps): 34 min on 32 vCPUs (Intel Xeon).", "VASP, vdW-DF-cx single point with band energies (6 atoms, 8×8×8 k-mesh, bands at 106 k-points, spin-polarised): 4.4 min on 16 vCPUs (AMD EPYC).", "Together these used 73 vCPU-hours."]}}